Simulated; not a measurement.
{"material": "amorphous Y₀.₈Zr₀.₂O₁.₆ on GaN", "family": "amorphous insulators on GaN and silicon carbide", "design": {"channel": "GaN", "host": "Y", "guest": "Zr", "share": 0.2, "nitrogen": 0}, "what": "band alignment of amorphous Y₀.₈Zr₀.₂O₁.₆ on GaN(0001)", "method": "The line-up is the mean of 8 stacks in r²SCAN, and the insulator's edges are the median of 6 vibrating cells in dielectric-dependent PBE0. All were quenched with the learned potential PET-MAD. The channel's edges are HSE06's, with spin–orbit coupling. The code is our DFT code, but for the channel's lattice and spin–orbit shift and the permittivity, which are VASP's. The interfaces are abrupt, with no interlayer. A stack has a gap if r²SCAN gives it over 0.3 eV at its one k-point. The others are averaged in, and the barriers are unsound if they are the majority. VASP is version 6.6.1, in our patched build r9 for the channel, and its unpatched build for the permittivity. Stacks and cells of the glass are tested by their structures, with limits of our own, and those that fail are left out of the means. A stack fails if no chain of bonds leads through its insulator, if it holds a molecule of N₂, or if it partly crystallised. A cell of the glass fails for either of the last two reasons, and also counts as partly crystallised if neighbouring cations' bond-order vectors q₆ overlap by over 0.5 on average. One with a bond between two anions is also run in r²SCAN on 2×2×2 k-points, and fails unless it has a gap of at least 0.5 eV there. Any that fail several tests are counted under only one. The method's own check against measurements was made without these tests. The optical permittivity is from r²SCAN in VASP.", "check_against_measurements": {"summary": "Barriers for holes were compared with 18 photoemission values from three groups, mostly of simple oxides on GaN. A change of insulator within one group's values was 0.63 eV off, against 1.03 eV for predicting no change, but among the metal oxides alone it was hardly better than predicting no change. Barriers for electrons failed the same check (1.6 eV off, no better than no change), and oxynitrides, the interface's own dipole and the other properties are unchecked.", "properties": {"barrier for holes": {"bar": "missed, with an error in a change of 0.63 eV, where 0.5 was allowed and predicting no change gives 1.03", "least_change_taken_as_resolved": "0.65 eV"}}, "failed": {"barrier for electrons": "an error in a change of 1.63 eV, against a bar of 0.50 and 1.60 for predicting no change"}}, "known_limit": "Against 12 measured cases on GaN and SiC, ten of this method's conduction edges were within about 0.8 eV, as often high as low. MgO's was about 3 eV too low, and that of an oxide of Al and Ti 1.5 eV too high. So a change in the barrier for electrons between insulators was no better than predicting none.", "caveats": ["By our own rule, a cell is partly crystallised if its cations' strongest Bragg peak is over half a perfect crystal's. Glassy ones have 0.15 to 0.4 of it, and some lie between.", "The hybrid's gaps of these glasses can miss those of real films by about 2 eV either way. Silica's is 9.9 eV against a measured 8.9 (Afanas'ev and Stesmans, 2000), and MgO's barriers on GaN are 2.3 eV for holes and 0.1 for electrons, against a measured 1.2 and 2.8 (Supardan and colleagues, 2019)."], "percent_of_stacks_with_a_gap": 100.0, "channel_gap_ev": 3.154, "values": {"electron_barrier_ev": 1.025, "hole_barrier_ev": 1.428, "insulator_gap_ev": 5.607, "density_g_cm3": 5.006, "optical_permittivity": 3.88}, "standard_errors_of_sampling": {"electron_barrier_ev": 0.068, "hole_barrier_ev": 0.06, "insulator_gap_ev": 0.072, "density_g_cm3": 0.031, "optical_permittivity": 0.022}, "tests_of_the_structures": {"stacks": {"calculated": 10, "passed": 8, "partly_crystallised": 2}, "cells_of_the_glass": {"calculated": 6, "passed": 6}}, "definitions": "The barrier for holes is the channel's valence edge less the insulator's, and that for electrons is the insulator's conduction edge less the channel's. By our own rule, the glass's valence edge passes over one filled level for every 20 anions, which in oxides usually puts it 0.2 to 0.7 eV under the highest, and with nitrogen can put it further. Its conduction edge passes over up to as many empty levels that are spread over fewer than ten atoms.", "run_times": ["r²SCAN and HSE06 on the channel's crystal in our DFT code (4 atoms): 11 s on 16 vCPUs (Intel Xeon).", "melt, quench and vibrations of the glass with PET-MAD, 6 runs (104 atoms): 812 to 2,100 s each on 4 vCPUs (AMD EPYC, Intel Xeon).", "r²SCAN relaxation of the glass in our DFT code, 6 runs (104 atoms): 89 to 534 s each on 16 vCPUs (AMD EPYC).", "levels of the glass in our DFT code, once with HSE06 and twice with dielectric-dependent PBE0, 6 runs (104 atoms): 220 to 393 s each on 16 vCPUs (AMD EPYC).", "melt and quench of the insulator on the channel with PET-MAD, 10 runs (281 atoms): 945 to 1,858 s each on 16 vCPUs (AMD EPYC, Intel Xeon).", "r²SCAN relaxation of the stack in our DFT code, 10 runs (371 atoms): 319 to 731 s each on 16 vCPUs (AMD EPYC, Intel Xeon)."]}